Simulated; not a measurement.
{"formula": "Ca8Ir2Pd", "space_group": "Cm", "property": "orbital make-up of the electronic states", "method": {"name": "r²SCAN, with Löwdin's projections of the states", "program": "our DFT code", "known_error": "In our tests on 61 crystals, our DFT code and VASP agreed within 0.05 eV on a centre and 1 point on a share nine times in ten, but another choice of orbitals often changes a share by 10 to 60% of itself, and typically moves a centre by 0.1 eV, or by 0.3 for an early metal's d and 0.7 for a metal's p."}, "notes": ["Our DFT code projects the states on free atoms' orbitals, made orthogonal by Löwdin's method, and our own script averages over energy, so counts and shares are approximate.", "A shell's centre is the mean energy of the middle 80% of its filled states, over all its element's atoms, and its marks are the means around their 10% and 90% points. Its count includes its share of the bonds, so a formally empty shell has one too.", "Energies are from the Fermi level, and states are counted down to −12 eV. A shell may have gaps between its marks, so its centre is a mean and needn't be a level. Weight in a distant band can pull a mark far out, and the centre too.", "Densities of states are of both spins, and are converged to about 5%, except beside narrow peaks and in dips. Those at the Fermi level are averaged over about 0.1 eV, so beside a steep edge they take in its tail.", "The rest of the states lies in shells that aren't named, such as most elements' outer s, or in no orbital, as between the atoms. Most metals' empty p shells aren't projected on, so their neighbours' counts and shares take in part of that weight.", "The empty d shell of Ca is projected on for the shares, and not for the counts.", "The d shell of Ca is wide enough to take in part of the neighbours' states, so its weight at the Fermi level can be too high.", "These states are calculated without spin–orbit coupling, which would split Ir 5d."], "values": {"filled_shells": {"Ir 5d": {"electrons_per_atom": 8.9, "centre_eV": -1.9, "lower_mark_eV": -2.2, "upper_mark_eV": -1.5}, "Pd 4d": {"electrons_per_atom": 9.7, "centre_eV": -2.7, "lower_mark_eV": -2.9, "upper_mark_eV": -2.4}}, "states_at_the_fermi_level_per_eV_per_atom": 0.62, "mean_states_per_eV_per_atom_in_ranges_from_the_fermi_level": {"−1.5 to 0 eV": 0.46, "−0.3 to 0 eV": 0.53, "0 to 0.3 eV": 0.45, "0 to 1.5 eV": 0.69}, "shares_at_the_fermi_level_percent": {"Ca 3d": 52, "Ir 5d": 7, "Pd 4d": 1, "the rest": 39}, "states_at_the_fermi_level_per_eV_per_atom_of_its_element": {"Ca 3d": 0.45, "Ir 5d": 0.24, "Pd 4d": 0.1}}, "structure": {"cell": {"a": 8.784, "b": 12.81, "c": 5.923, "beta": 106.28}, "sites": [["Ca", "2a", 0, 0, 0], ["Ca", "2a", 0.2621, 0, 0.5939], ["Ca", "4b", 0.1255, 0.2734, 0.7908], ["Ca", "4b", 0.3303, 0.365, 0.3739], ["Ca", "4b", 0.4293, 0.1359, 0.1908], ["Ir", "4b", 0.1336, 0.1848, 0.2972], ["Pd", "2a", 0.6261, 0, 0.9536]], "relaxed_in": "r²SCAN", "starting_structure": "a calculated one from the Alexandria database"}, "ground_state": {"method": "r²SCAN", "program": "our DFT code", "energy_above_hull_meV_per_atom": 70, "magnetic_order": "none"}, "notes_on_the_results": {"notes": ["Within 1.5 eV of the Fermi level the density of states, per eV and atom and averaged over about 0.1 eV, is highest (1.15) at +1.45 eV. Within 1.5 eV of the Fermi level it is lowest (0.33) at +0.25 eV."]}, "run_times": {"this_property": ["Our DFT code, r²SCAN single point with density of states, 2 runs (11 atoms, 150 k-points, 1,200-point k-mesh for the density of states): 2.3 to 3.2 min each on 16 vCPUs (Intel Xeon).", "Of these, the runs added for the analysis of the shells (methods run: r²SCAN) used 37 vCPU-minutes.", "Of these, the runs added for the analysis of the Fermi level (methods run: r²SCAN) used 51 vCPU-minutes.", "A calculation may also rest on runs that weren't added for it."]}}